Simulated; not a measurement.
{"formula": "Ir(HF2)F4", "space_group": "C2/m", "property": "altermagnetism and spin splitting", "method": {"name": "r²SCAN+rVV10", "program": "dft", "known_error": "Its classing of a given order agreed with a second analysis for all 137 antiferromagnets in our tests, so it is as sure as the calculated order and structure."}, "notes": ["In the calculated order, spins are opposed in all of the Ir–Ir pairs at 4.87 Å and in none at 5.00 Å. The real crystal's pattern can be another.", "The values leave out spin–orbit coupling.", "The remaining notes are on the crystal's structure and ground state.", "Without a U, the gap in r²SCAN+rVV10 of a compound with moments on an open d shell can be several times too narrow.", "The magnetic orders were compared without spin–orbit coupling, which is strong on Ir, and can change which is lowest.", "r²SCAN+rVV10 can choose the wrong magnetic order, or give one to a crystal that really has none."], "caution": "The crystal's structure or ground state is in some doubt; see the notes after the results.", "structure": {"cell": {"a": 4.995, "b": 8.357, "c": 5.288, "beta": 118.26}, "sites": [["Ir", "2a", 0, 0, 0], ["H", "2c", 0, 0, 0.5], ["F", "4i", 0.1752, 0, 0.7385], ["F", "8j", 0.235, 0.34, 0.7735]], "relaxed_in": "r²SCAN+rVV10", "starting_structure": "a calculated one from the Alexandria database"}, "values": {"is_altermagnet": false, "largest_spin_moment_within_a_sphere_μB": 0.86}, "ground_state": {"method": "r²SCAN+rVV10", "program": "dft", "energy_above_hull_meV_per_atom": 29, "magnetic_order": "antiferromagnetic"}, "notes_on_the_results": {"notes": ["It isn't an altermagnet, since a translation takes one spin's atoms to the other's, which makes the two spins' bands the same at every k-point. None of the orders that were searched is one.", "The remaining notes are on the crystal's structure and ground state.", "By the formula's charges, its Ir has four 5d electrons, and in an octahedron spin–orbit coupling usually leaves such an ion with no moment (J = 0). So the real crystal may well have no moments on Ir, and no order of them. In our tests K₂OsBr₆ and Ba₂YIrO₆ kept their moments even with the coupling, though both are really non-magnetic (Warzanowski et al., doi:10.1103/PhysRevB.108.125120, 2023; and Hammerath et al., arXiv:1707.06027, 2017)."]}}